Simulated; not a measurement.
{"formula": "Sr3Au3Ge2", "space_group": "Cmcm", "property": "Mössbauer parameters", "of": {"nucleus": "197Au"}, "method": {"name": "r²SCAN", "program": "dft", "known_error": "Those of linear gold(I) were 11 to 38% too small, and those of square-planar gold(III) up to 1.9 mm/s off, most of all where the measured one is near zero."}, "notes": ["Spin–orbit coupling is left out, which can move the gradients at and beside Au. In our tests it moved some heavy elements' by next to nothing, and Bi's in Bi₂Se₃ by over half.", "The line was fitted to shifts from −1.47 to +2.45 mm/s, so one outside that range may be further off."], "structure": {"cell": {"a": 4.502, "b": 11.264, "c": 17.163}, "sites": [["Sr", "4c", 0, 0.0502, 0.25], ["Sr", "8f", 0, 0.3603, 0.0799], ["Au", "4c", 0, 0.7589, 0.25], ["Au", "8f", 0, 0.0782, 0.062], ["Ge", "8f", 0, 0.3525, 0.6192]], "relaxed_in": "r²SCAN", "starting_structure": "a calculated one from the Alexandria database"}, "values": {"sites": {"Au1": {"isomer_shift_mm_per_s": null, "quadrupole_splitting_mm_per_s": -3.83, "Vzz_1e21_V_per_m2": -33.4, "asymmetry": 0.72, "Vzz_axis": "along c"}, "Au2": {"isomer_shift_mm_per_s": null, "quadrupole_splitting_mm_per_s": 4.11, "Vzz_1e21_V_per_m2": 38.4, "asymmetry": 0.21, "Vzz_axis": "at 89° to its shortest bond (to Ge)"}}}, "ground_state": {"method": "r²SCAN", "program": "dft", "energy_above_hull_meV_per_atom": 44, "magnetic_order": "none"}, "notes_on_the_results": {"notes": ["The parameters are for atoms at rest. Velocities are for the γ ray of 77.3 keV. The splitting has the sign of eQVzz, for the ground level's tabulated quadrupole moment Q of +547 mb (Stone, IAEA, INDC(NDS)-0833, 2021). A site's number counts its element's sites in the structure's order.", "At Au1 the isomer shift comes out as +5.14 mm/s.", "At Au2 the isomer shift comes out as +4.88 mm/s.", "By Löwdin's projections in the DFT code, Au1's d orbitals hold 9.66 electrons, and dxy + dx²−y² − (dxz + dyz)/2 − dz² is +0.09, with z along the axis of Vzz; Au2's d orbitals hold 9.63 electrons, and dxy + dx²−y² − (dxz + dyz)/2 − dz² is −0.06, with z along the axis of Vzz. These counts move charge from anions to cations, so they compare only between sites with like neighbours, and to about 0.03 electron. A positive imbalance makes Vzz more positive, but uneven p orbitals, which aren't counted, often outweigh it.", "The isomer shift is against a source in Pt, from the density at the nucleus by a straight line that is fitted to the measured shifts of 12 sites. It misses those by nearly a fifth of their range, so the shift isn't given as a value."]}, "run_times": {"this_property": ["r²SCAN single point with electric field gradients (16 atoms, 480 k-points): 2.9 min on 4 vCPUs (Intel Xeon).", "r²SCAN single point with electric field gradients on a coarser k-mesh as a check (16 atoms, 216 k-points): 2.1 min on 4 vCPUs (Intel Xeon).", "r²SCAN single point (16 atoms, 216 k-points): 82 s on 16 vCPUs (Intel Xeon).", "Together these used 42 vCPU-minutes."]}}